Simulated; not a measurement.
{"formula": "YN", "space_group": "Fm-3m", "property": "point defect", "of": {"defect": "P on N's site"}, "method": {"name": "DD-RSH-CAM supercell at one k-point, with the atoms held where r²SCAN left them after a search in PBEsol, and corrected for its size", "program": "VASP 6.6.1, with our DFT code for the band gap and the permittivities, and pydefect 0.10.1 for the correction", "known_error": "This sort of defect wasn't checked systematically, but donors' levels deeper than 0.1 eV were 0.4 eV from measured ones on average, and anion vacancies' 0.2 eV."}, "notes": ["An electron that might trap itself beside it wasn't sought. Only the nearest neighbours are listed, so longer bonds may be left out."], "structure": {"cell": {"a": 4.896}, "sites": [["Y", "4a", 0, 0, 0], ["N", "4b", 0.5, 0.5, 0.5]], "relaxed_in": "r²SCAN", "starting_structure": "a measured one from the Crystallography Open Database"}, "values": {"host_band_gap_eV": 1.09, "stable_charges": [0], "transition_levels": []}, "ground_state": {"method": "r²SCAN", "program": "our DFT code", "energy_above_hull_meV_per_atom": 0, "magnetic_order": "none"}, "notes_on_the_results": {"notes": ["Charges from +2 to −2 were calculated, in a supercell of 54 atoms whose images lie 10.4 Å apart. There, at one mean-value k-point, away from Γ, VASP relaxed 14 defect structures with PBEsol, and then, with r²SCAN, the best at each charge that the defect held. A relaxation stops, often at its first step in the second functional, once it is predicted to gain under 4 meV more in the first or 8 meV in the second, and that gain is counted. One that runs out of steps may have up to 50 meV left. The size correction (after Kumagai and Oba) uses a static permittivity of 79.", "VASP then ran DD-RSH-CAM on one of the defect's structures and on the perfect cell, with the atoms held. Those are the states that were stable in r²SCAN or might become so, and the hybrid hasn't tested any other charge. The valence-band top is the perfect cell's highest level, moved by r²SCAN's step from its k-point to the true top, and the gap of 1.1 eV is DD-RSH-CAM's by our DFT code. DD-RSH-CAM's share of exact exchange falls from 100% at short range to 10% at long range, which is the inverse of the crystal's electronic permittivity, and is half way between at 0.3 Å.", "The defect is neutral at every Fermi level, with no level found in the gap. No positive state was found to be stable in the gap. No negative state was found to be stable in the gap.", "Counting from the valence-band top, the study from r²SCAN's energies, in HSE06's gap of 1.1 eV, has no level in the gap.", "At a charge of 0, it has 6 Y at 2.59 Å, where N had 6 Y at 2.45 Å.", "The remaining notes are on the crystal's structure and ground state.", "At its size, the gap in r²SCAN is typically 20 to 40% too narrow, by our tests, and can be under half the real one."]}, "run_times": {"this_property": ["Our DFT code, r²SCAN DFPT permittivity and Born charges with their ground state (2 atoms, 9×9×9 k-mesh, 15×15×15 k-mesh for the density and further k-points of its own for the field's response): 10 s on 4 vCPUs (Intel Xeon).", "Our DFT code, RPA@r²SCAN dielectric matrix at one q-point with its ground state (2 atoms, 16 k-points, 263 empty bands, 150 eV screening cutoff): 2 s on 4 vCPUs (Intel Xeon).", "Our DFT code, DD-RSH-CAM single point (2 atoms, 8×8×8 k-mesh): 6 s on 16 vCPUs (AMD EPYC).", "Our DFT code, r²SCAN single point (2 atoms, 7×7×7 k-mesh): 4 s on 4 vCPUs (AMD EPYC).", "Our DFT code, HSE06 single point (2 atoms, 8×8×8 k-mesh): 4 s on 16 vCPUs (AMD EPYC).", "Our DFT code, r²SCAN single point with band energies (2 atoms, 9×9×9 k-mesh, bands at 4 k-points): 7 s on 4 vCPUs (Intel Xeon).", "Our DFT code, r²SCAN DFPT Γ-point phonons, permittivity and Born charges with their ground state (2 atoms, 9×9×9 k-mesh, 15×15×15 k-mesh for the density and further k-points of its own for the field's response): 22 s on 4 vCPUs (Intel Xeon).", "pydefect, finite-size charge corrections, 13 runs: 2 to 3 s each on 4 vCPUs, summing to 27 s.", "Its runs, timed or not, include those on the perfect crystal, and the semilocal search for the defect's structures."]}}